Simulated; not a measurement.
{"formula": "BaGaPaO5", "space_group": "C2/c", "property": "phonon spectrum", "method": {"name": "harmonic phonons by finite displacements in r²SCAN", "program": "Our DFT code for the forces and phonopy 4.13 for the interpolation, with our own scripts for the force constants and sums", "known_error": "In our tests of r²SCAN, 11 of 136 crystals with a measured structure had an imaginary mode, and in 7 crystals whose lowest mode was at 20i to 73i cm⁻¹, VASP's lay within 9 cm⁻¹ of it."}, "notes": ["The force constants are from frozen waves at 6 distinct wavevectors, on a superlattice that is at least 12 Å across.", "The LO–TO splitting is from Born charges and ε∞ found by perturbation theory in our DFT code with r²SCAN.", "The zone's boundary is listed only where a wave doubles the cell.", "A negative frequency is an imaginary one.", "Wavevectors q are in the reciprocal axes of the conventional cell. After ≡ comes the shortest equivalent one.", "The vibrations are calculated without spin–orbit coupling, which can shift them with such heavy atoms.", "The remaining notes are on the crystal's structure and ground state.", "Few compounds of Pa have been made, so a missing competing phase is likelier than usual.", "Where empty 5f levels set the gap, that in r²SCAN can be far narrower than a hybrid functional's, and we haven't tested it against measurement.", "With spin–orbit coupling a gap in r²SCAN is usually too narrow, so it needn't be nearer the real one than the gap without."], "caution": "Some of these results are doubtful; see the notes after them.", "values": {"has_imaginary_modes": true, "most_imaginary_frequency_cm-1": -13, "most_imaginary_at": "q = (1/2, 1/2, 1/2)", "highest_frequency_cm-1": 787, "optical_frequencies_at_gamma_cm-1": [13, 26, 60, 92, 101, 111, 120, 130, 140, 153, 166, 168, 170, 185, 189, 209, 219, 221, 224, 243, 246, 256, 276, 280, 310, 313, 332, 338, 356, 359, 361, 376, 385, 409, 422, 483, 493, 524, 540, 555, 557, 561, 694, 739, 784], "frequencies_at_zone_boundary_cm-1": {"q = (1/2, 1/2, 1/2)": [-13, 31, 64, 68, 79, 87, 95, 98, 115, 123, 125, 130, 145, 160, 169, 170, 182, 191, 193, 207, 214, 239, 249, 252, 257, 280, 281, 282, 315, 336, 344, 347, 361, 365, 380, 384, 418, 461, 485, 508, 534, 548, 555, 559, 683, 692, 762, 772], "q = (1, 0, 0) ≡ (0, 1, 0)": [11, 13, 54, 70, 84, 94, 99, 104, 112, 115, 128, 139, 139, 140, 170, 173, 188, 193, 198, 198, 224, 236, 252, 253, 266, 268, 280, 283, 316, 318, 338, 351, 360, 376, 395, 404, 428, 454, 475, 492, 538, 544, 554, 567, 689, 710, 730, 778], "q = (1/2, 1/2, 0)": [14, 34, 43, 60, 74, 87, 97, 108, 114, 120, 125, 130, 131, 140, 174, 174, 181, 193, 199, 212, 225, 233, 242, 249, 266, 268, 282, 292, 314, 347, 349, 350, 351, 369, 377, 400, 430, 447, 492, 500, 538, 543, 558, 564, 659, 717, 724, 787], "q = (0, 0, 1/2)": [24, 24, 55, 55, 67, 67, 92, 92, 116, 116, 140, 140, 159, 159, 159, 159, 182, 182, 203, 203, 234, 234, 246, 246, 273, 273, 300, 300, 340, 340, 346, 346, 352, 352, 371, 371, 427, 427, 508, 508, 533, 533, 558, 558, 697, 697, 770, 770], "q = (1, 0, 1/2) ≡ (0, 1, 1/2)": [26, 26, 74, 74, 84, 84, 109, 109, 117, 117, 128, 128, 148, 148, 155, 155, 188, 188, 212, 212, 229, 229, 250, 250, 258, 258, 292, 292, 317, 317, 344, 344, 371, 371, 378, 378, 447, 447, 486, 486, 546, 546, 556, 556, 698, 698, 761, 761]}, "dispersion_cm-1": {"(ζ, 0, 0)": {"ζ = 0": [0, 0, 0, 18, 26, 60, 92, 101, 111, 120, 131, 145, 153, 166, 168, 170, 185, 189, 209, 219, 221, 225, 243, 247, 276, 280, 305, 311, 313, 332, 338, 356, 359, 361, 385, 409, 410, 422, 483, 493, 524, 553, 555, 561, 694, 697, 739, 784], "ζ = 1/2*": [19, 30, 46, 48, 68, 97, 102, 103, 112, 118, 120, 130, 135, 153, 173, 173, 188, 189, 202, 211, 213, 236, 242, 254, 265, 266, 285, 297, 317, 329, 341, 357, 365, 367, 373, 398, 439, 440, 492, 498, 545, 548, 550, 560, 679, 705, 721, 787], "ζ = 1": [11, 13, 54, 70, 84, 94, 99, 104, 112, 115, 128, 139, 139, 140, 170, 173, 188, 193, 198, 198, 224, 236, 252, 253, 266, 268, 280, 283, 316, 318, 338, 351, 360, 376, 395, 404, 428, 454, 475, 492, 538, 544, 554, 567, 689, 710, 730, 778]}, "(0, ζ, 0)": {"ζ = 0": [0, 0, 0, 13, 26, 60, 92, 101, 111, 120, 130, 140, 155, 166, 168, 170, 185, 190, 212, 219, 221, 225, 246, 256, 257, 276, 280, 310, 313, 338, 356, 358, 359, 375, 385, 393, 422, 429, 483, 493, 524, 540, 555, 557, 688, 702, 739, 784], "ζ = 5/12*": [-24, 13, 32, 41, 76, 79, 92, 105, 107, 113, 128, 137, 137, 157, 170, 179, 180, 189, 204, 209, 222, 237, 249, 250, 254, 280, 286, 298, 311, 336, 345, 352, 355, 375, 391, 407, 417, 441, 480, 493, 529, 544, 553, 560, 689, 700, 740, 782], "ζ = 1/2*": [-24, 15, 36, 46, 84, 88, 92, 104, 110, 110, 127, 132, 135, 154, 171, 178, 182, 190, 200, 208, 222, 241, 249, 249, 255, 279, 287, 293, 312, 333, 343, 350, 356, 376, 392, 409, 418, 444, 479, 493, 531, 545, 553, 562, 689, 700, 739, 781], "ζ = 1": [11, 13, 54, 70, 84, 94, 99, 104, 112, 115, 128, 139, 139, 140, 170, 173, 188, 193, 198, 198, 224, 236, 252, 253, 266, 268, 280, 283, 316, 318, 338, 351, 360, 376, 395, 404, 428, 454, 475, 492, 538, 544, 554, 567, 689, 710, 730, 778]}, "(0, 0, ζ)": {"ζ = 0": [0, 0, 0, 26, 30, 60, 95, 101, 111, 120, 133, 142, 153, 166, 169, 170, 185, 189, 209, 219, 222, 225, 243, 247, 276, 278, 280, 313, 332, 332, 338, 356, 359, 361, 376, 385, 409, 422, 483, 524, 531, 546, 555, 561, 694, 719, 739, 784], "ζ = 1/4*": [15, 26, 35, 36, 56, 72, 83, 94, 116, 120, 139, 143, 147, 163, 164, 173, 179, 186, 205, 209, 229, 231, 243, 248, 274, 275, 288, 310, 335, 335, 342, 353, 355, 359, 372, 378, 418, 426, 490, 526, 527, 541, 555, 561, 695, 706, 754, 780], "ζ = 1/2": [24, 24, 55, 55, 67, 67, 92, 92, 116, 116, 140, 140, 159, 159, 159, 159, 182, 182, 203, 203, 234, 234, 246, 246, 273, 273, 300, 300, 340, 340, 346, 346, 352, 352, 371, 371, 427, 427, 508, 508, 533, 533, 558, 558, 697, 697, 770, 770]}}, "density_of_states": {"bin_width_cm-1": 40, "percent_of_modes": [4, 6, 10, 9, 10, 7, 9, 6, 8, 7, 3, 2, 4, 7, 2, 0, 1, 3, 2, 2], "percent_imaginary": 0.6}, "mean_frequency_cm-1": null, "zero_point_energy_meV_per_atom": null, "vibrational_entropy_J_per_K_mol_atoms": null, "isochoric_heat_capacity_J_per_K_mol_atoms": null}, "structure": {"cell": {"a": 7.31, "b": 9.894, "c": 7.99, "beta": 112.86}, "sites": [["Ba", "4e", 0, 0.3369, 0.25], ["Ga", "4e", 0, 0.6856, 0.25], ["Pa", "4a", 0, 0, 0], ["O", "4e", 0, 0.0746, 0.25], ["O", "8f", 0.095, 0.2045, 0.6121], ["O", "8f", 0.1911, 0.4323, 0.9035]], "relaxed_in": "r²SCAN", "starting_structure": "a calculated one from the Alexandria database"}, "ground_state": {"method": "r²SCAN", "program": "our DFT code", "energy_above_hull_meV_per_atom": 36, "magnetic_order": "none"}, "notes_on_the_results": {"notes": ["There are imaginary modes at 1 of the 6 wavevectors that were calculated. The lowest calculated mode is 13i cm⁻¹ at q = (1/2, 1/2, 1/2). It has 78% of its kinetic energy on Ba and 10% on Pa. Ba moves furthest. So the crystal would probably distort at 0 K, unless zero-point motion prevents it. Heat can make such a structure stable, which harmonic phonons can't show. The interpolation between the waves goes down to 24i cm⁻¹, which may be its own error.", "The optical frequencies at Γ are without the shift of the longitudinal modes, which takes none above the highest.", "The sums over the modes don't count as values, since they need every mode to be real. With every imaginary mode, which is 0.6% of all, taken as a real one of the same size, the sums over the zone give a mean frequency of 298 cm⁻¹, a zero-point energy of 55.4 meV per atom, and at 298 K an entropy of 25.6 and a heat capacity of 20.4 J/(K·mol of atoms). The lowest gap in the spectrum runs from 464 to 475 cm⁻¹.", "The dispersion's lines are in the reciprocal axes of the conventional cell, and run from Γ up to the wave that doubles the primitive cell. A point with * is interpolated, which is least sure for the lowest branches, and can make a real mode imaginary. At ζ = 0 the longitudinal modes have their shift for that direction. A mode with * that lies below the lowest calculated one may be the interpolation's own error. Here the interpolation may well make the lowest modes too soft."]}, "run_times": {"this_property": ["Our DFT code, r²SCAN single point, 31 runs (16 atoms, 4×4×4 k-mesh): 13 to 43 s each on 4 vCPUs, summing to 17 min.", "Our DFT code, r²SCAN single point, 91 runs (32 atoms, 32 k-points): 10 to 70 s each on 16 vCPUs, summing to 40 min.", "Our DFT code, r²SCAN DFPT permittivity and Born charges with their ground state (16 atoms, 45 k-points): 1.9 min on 16 vCPUs (Intel Xeon).", "phonopy, phonon spectrum and thermal properties from given force constants (16 atoms): 7 s on 4 vCPUs (AMD EPYC).", "phonopy, phonon density of states from given force constants (16 atoms): 3 s on 4 vCPUs (AMD EPYC).", "phonopy, phonon dispersion from given force constants (16 atoms): 2 s on 4 vCPUs (AMD EPYC).", "Together these used 12 vCPU-hours."]}}